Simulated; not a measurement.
{"formula": "Cs3RbF4", "space_group": "I4/mmm", "property": "band gap", "method": {"name": "HSE06, without phonons or spin–orbit coupling, but for the values that name the coupling", "program": "dft"}, "notes": ["Coordinates of k are in the reciprocal axes of the conventional cell."], "values": {"band_gap_eV": 7.21, "gap_type": "indirect", "valence_top_at": "zone-boundary point k = (0, 0, 1)", "conduction_bottom_at": "Γ", "least_direct_gap_eV": 7.26, "least_direct_gap_at": "Γ", "band_gap_with_spin_orbit_eV": 7.16}, "structure": {"cell": {"a": 5.93, "c": 11.863}, "sites": [["Cs", "2a", 0, 0, 0], ["Cs", "4d", 0, 0.5, 0.25], ["Rb", "2b", 0, 0, 0.5], ["F", "4c", 0, 0.5, 0], ["F", "4e", 0, 0, 0.2621]], "relaxed_in": "r²SCAN", "starting_structure": "a calculated one from the Alexandria database"}, "ground_state": {"method": "r²SCAN", "program": "dft", "energy_above_hull_meV_per_atom": 8, "band_gap_eV": 6.07, "magnetic_order": "none"}, "notes_on_the_results": {"notes": ["The gap with spin–orbit coupling is HSE06's, less the 0.05 eV that the coupling takes from the gap in r²SCAN on this structure."], "on_the_method": {"known_error": "In our tests on 19 halides to which it gave over 6 eV, HSE06 was 2 eV narrower than the measured gap on average."}}, "run_times": {"this_property": ["HSE06 single point with band energies (8 atoms, 32 k-points, bands at 4 k-points): 10 s on 16 vCPUs (Intel Xeon).", "r²SCAN+SOC single point with band energies (8 atoms, 75 k-points, with a search for the band edges over many further k-points): 12 s on 16 vCPUs (Intel Xeon).", "Together these used 5.9 vCPU-minutes.", "Of these, the runs added for a study of the band edges with spin–orbit coupling (methods run: r²SCAN+SOC) used 3.2 vCPU-minutes.", "A calculation may also rest on runs that weren't added for it."]}}